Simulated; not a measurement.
{"material": "Ru(0001) on S-ended Ti₂SC(0001) (211 MAX structure)", "family": "metal films on conducting carbides and nitrides", "design": {"metal": "Ru(0001)", "substrate": "Ti2SC(0001):S"}, "interface": "Ru(0001) on S-ended Ti₂SC(0001) (211 MAX structure)", "metal_structure": "hcp", "model": "A clean film on a clean face, at 0 K. It is strained to a common cell with at least six of its atoms to a layer, and never to a smaller one or a multiple of that, even where the two lattices match, so it usually meets the face at many different sites. The work of adhesion is the work to part them, or twice the metal's surface energy if that is less. The contact angle follows from it by the Young–Dupré equation.", "method": "r²SCAN+rVV10 with PAW at 450 eV, in the DFT code. The learned potential PET-MAD searched for the face's reconstruction and the film's placing, and DFT relaxed the lowest that it found, with the ceramic's lower half held and the film's outer layers rigid. There is no dipole correction. Each material's crystal and surface energy, and an insulator's band edges, were calculated once beforehand, and aren't among this design's timed runs.", "check_against_measurements": {"summary": "The work of adhesion was compared with published wetting, mostly read at second hand (Samsonov 1980, Xiao 1996, Nicholas 1998, Frage 2002, and others). Nearly all is of liquid drops, whose works were divided by 0.78, the median ratio of the liquids' measured tensions to the calculated surface energies. Only six pairs on these crystals were scored, too few for a verdict. Changes between Ag, Cu, Co and Ni on TiN were 0.89 J/m² off, against 1.68 for predicting none. The one change of substrate was 2.7 J/m² off, against a single doubtful angle for Co on ZrN, so the least change is supported only for a change of metal. On TiN and TiC, Ag, Cu, Co and Sn came out 0.5 to 1.2 J/m² too high. Pairs that reacted in the laboratory or were disputed were left out, though some are allowed here, such as Co on TiC. The angle was not scored, and the height is unchecked. Those six are all on the rock salt structure. Two that were found later, Cu on Mo₂C and Ag on Ti₂SnC, were missed by 0.1 and 0.2 J/m². The second was calculated to wet fully, so its value is just twice silver's surface energy. The other structures are unchecked, as are films of Sb, Bi and compounds.", "properties": {"work of adhesion": {"bar": "missed, with an error in a change of 1.30 J/m² where at most 0.45 was allowed, on 4 independent changes where 8 were needed", "least_change_taken_as_resolved": "1.5 J/m²"}}}, "warnings": ["This face's ending names its highest atoms, or an ionic crystal's highest cation, which needn't make up its whole outer plane."], "work_of_adhesion_J_per_m2": 2.65, "work_to_part_J_per_m2": 2.65, "work_to_part_before_sides_relax_J_per_m2": 2.86, "work_to_part_by_PET_MAD_J_per_m2": 1.7, "given_back_as_sides_relax_J_per_m2": {"film": 0.02, "ceramic": 0.19}, "contact_angle_degrees": 101, "metal_surface_energy_J_per_m2": 3.24, "ceramic_surface_energy_mean_of_both_faces_J_per_m2": 2.76, "first_layer_above_highest_ceramic_atom_angstrom": 2.11, "first_layer_to_nearest_ceramic_atom": {"Ru–S": {"least_angstrom": 2.32, "mean_angstrom": 2.45, "film_atoms": 13, "film_atoms_near_the_least": 12, "near_means_within_angstrom": 0.35}, "Ru–Ti": {"least_angstrom": 3.72, "mean_angstrom": 3.96, "film_atoms": 13, "film_atoms_near_the_least": 8, "near_means_within_angstrom": 0.35}, "Ru–C": {"least_angstrom": 4.94, "mean_angstrom": 5.08, "film_atoms": 13, "film_atoms_near_the_least": 13, "near_means_within_angstrom": 0.35}}, "in_the_top_angstrom_of_a_cell_of_the_bare_face": "1 S", "area_angstrom2": 79.6, "film_principal_strains": [-0.0137, -0.0137], "angle_as_laid_between_film_shortest_in_plane_bond_and_face_shortest_repeat_degrees": 13.9, "k_mesh": [3, 3, 1], "crystals": ["Ti₂SC is indexed in P63/mmc, with a = 3.195 Å, c = 11.201 Å, as DFT relaxed it. It started from the Crystallography Open Database's entry 9008971, which PET-MAD relaxed first."], "structure_relaxed_by_PET_MAD": {"cell_angstrom": [[-4.793, -8.302, 0.0], [9.586, 0.0, 0.0], [0.0, 0.0, 29.068]], "elements": ["S", "S", "S", "S", "S", "S", "S", "S", "S", "Ti", "Ti", "Ti", "Ti", "Ti", "Ti", "Ti", "Ti", "Ti", "C", "C", "C", "C", "C", "C", "C", "C", "C", "Ti", "Ti", "Ti", "Ti", "Ti", "Ti", "Ti", "Ti", "Ti", "S", "S", "S", "S", "S", "S", "S", "S", "S", "Ti", "Ti", "Ti", "Ti", "Ti", "Ti", "Ti", "Ti", "Ti", "C", "C", "C", "C", "C", "C", "C", "C", "C", "Ti", "Ti", "Ti", "Ti", "Ti", "Ti", "Ti", "Ti", "Ti", "Ru", "Ru", "Ru", "Ru", "Ru", "Ru", "Ru", "Ru", "Ru", "Ru", "Ru", "Ru", "Ru", "Ru", "Ru", "Ru", "Ru", "Ru", "Ru", "Ru", "Ru", "Ru", "Ru", "Ru", "Ru", "Ru", "Ru", "Ru", "Ru", "Ru", "Ru", "Ru", "Ru", "Ru", "Ru", "Ru", "Ru", "Ru", "Ru", "Ru", "Ru", "Ru", "Ru", "Ru", "Ru", "Ru", "Ru", "Ru", "Ru", "Ru", "Ru", "Ru"], "positions_angstrom": [[7.957, -0.876, 14.886], [1.556, -0.906, 15.04], [4.843, -0.944, 14.884], [6.434, -3.646, 14.937], [-0.004, -3.728, 15.064], [3.214, -3.672, 15.06], [4.751, -6.435, 14.975], [-1.586, -6.512, 14.982], [1.558, -6.522, 14.898], [6.401, -1.838, 13.311], [-0.01, -1.845, 13.391], [3.196, -1.841, 13.39], [4.793, -4.6, 13.38], [-1.591, -4.611, 13.378], [1.601, -4.623, 13.404], [3.178, -7.375, 13.325], [-3.203, -7.384, 13.378], [-0.002, -7.398, 13.322], [9.594, -0.007, 12.178], [3.177, -0.008, 12.174], [6.391, 0.002, 12.124], [8.004, -2.781, 12.167], [1.596, -2.772, 12.206], [4.781, -2.772, 12.17], [6.391, -5.536, 12.2], [0.005, -5.528, 12.18], [3.197, -5.518, 12.178], [8.0, -0.926, 11.054], [1.595, -0.928, 11.079], [4.781, -0.927, 11.054], [6.392, -3.698, 11.066], [0.008, -3.69, 11.081], [3.188, -3.686, 11.081], [4.798, -6.451, 11.071], [-1.604, -6.453, 11.07], [1.597, -6.443, 11.058], [6.391, -1.845, 9.363], [0.0, -1.845, 9.363], [3.196, -1.845, 9.363], [4.793, -4.612, 9.363], [-1.598, -4.612, 9.363], [1.598, -4.612, 9.363], [3.196, -7.38, 9.363], [-3.195, -7.38, 9.363], [0.0, -7.38, 9.363], [7.989, -0.922, 7.686], [1.598, -0.922, 7.686], [4.793, -0.922, 7.686], [6.391, -3.69, 7.686], [0.0, -3.69, 7.686], [3.196, -3.69, 7.686], [4.793, -6.457, 7.686], [-1.598, -6.457, 7.686], [1.598, -6.457, 7.686], [4.793, -8.302, 6.503], [-1.598, -8.302, 6.503], [1.598, -8.302, 6.503], [7.989, -2.767, 6.503], [1.598, -2.767, 6.503], [4.793, -2.767, 6.503], [6.391, -5.534, 6.503], [0.0, -5.534, 6.503], [3.195, -5.534, 6.503], [6.39, -1.844, 5.5], [-0.0, -1.844, 5.5], [3.195, -1.844, 5.5], [4.793, -4.612, 5.5], [-1.598, -4.612, 5.5], [1.597, -4.612, 5.5], [3.195, -7.379, 5.5], [-3.196, -7.379, 5.5], [-0.0, -7.379, 5.5], [5.581, -8.19, 17.179], [2.994, -8.847, 17.168], [4.817, -10.749, 17.173], [-1.428, -7.497, 17.211], [0.389, -9.421, 17.166], [2.217, -11.385, 17.2], [-5.484, -13.279, 17.14], [-2.181, -10.065, 17.149], [-0.339, -11.996, 17.184], [1.509, -13.923, 17.232], [-2.881, -12.642, 17.147], [3.768, -6.272, 17.208], [1.194, -6.878, 17.172], [4.093, -7.753, 19.263], [1.519, -8.387, 19.264], [3.361, -10.299, 19.262], [6.679, -7.116, 19.264], [-1.06, -9.034, 19.255], [0.782, -10.933, 19.263], [2.634, -12.857, 19.254], [-3.638, -9.662, 19.234], [-1.801, -11.583, 19.232], [0.04, -13.493, 19.266], [-4.386, -12.223, 19.225], [-2.543, -14.132, 19.254], [-0.318, -6.47, 19.253], [5.573, -8.175, 21.44], [2.992, -8.814, 21.44], [4.835, -10.729, 21.44], [-1.433, -7.536, 21.44], [0.411, -9.452, 21.44], [2.254, -11.368, 21.44], [-5.488, -13.284, 21.44], [-2.17, -10.091, 21.44], [-0.326, -12.007, 21.44], [1.517, -13.922, 21.44], [-2.907, -12.645, 21.44], [3.729, -6.259, 21.44], [1.148, -6.898, 21.44], [4.098, -7.749, 23.568], [1.517, -8.388, 23.568], [3.361, -10.304, 23.568], [6.679, -7.111, 23.568], [-1.064, -9.026, 23.568], [0.78, -10.942, 23.568], [2.623, -12.858, 23.568], [-3.645, -9.665, 23.568], [-1.801, -11.581, 23.568], [0.042, -13.497, 23.568], [-4.382, -12.22, 23.568], [-2.539, -14.135, 23.568], [-0.326, -6.472, 23.568]]}, "structure_relaxed_by_DFT": {"cell_angstrom": [[-4.793, -8.302, 0.0], [9.586, 0.0, 0.0], [0.0, 0.0, 29.068]], "elements": ["S", "S", "S", "S", "S", "S", "S", "S", "S", "Ti", "Ti", "Ti", "Ti", "Ti", "Ti", "Ti", "Ti", "Ti", "C", "C", "C", "C", "C", "C", "C", "C", "C", "Ti", "Ti", "Ti", "Ti", "Ti", "Ti", "Ti", "Ti", "Ti", "S", "S", "S", "S", "S", "S", "S", "S", "S", "Ti", "Ti", "Ti", "Ti", "Ti", "Ti", "Ti", "Ti", "Ti", "C", "C", "C", "C", "C", "C", "C", "C", "C", "Ti", "Ti", "Ti", "Ti", "Ti", "Ti", "Ti", "Ti", "Ti", "Ru", "Ru", "Ru", "Ru", "Ru", "Ru", "Ru", "Ru", "Ru", "Ru", "Ru", "Ru", "Ru", "Ru", "Ru", "Ru", "Ru", "Ru", "Ru", "Ru", "Ru", "Ru", "Ru", "Ru", "Ru", "Ru", "Ru", "Ru", "Ru", "Ru", "Ru", "Ru", "Ru", "Ru", "Ru", "Ru", "Ru", "Ru", "Ru", "Ru", "Ru", "Ru", "Ru", "Ru", "Ru", "Ru", "Ru", "Ru", "Ru", "Ru", "Ru", "Ru"], "positions_angstrom": [[7.96, -0.888, 14.819], [1.554, -0.901, 14.973], [4.834, -0.934, 14.819], [6.437, -3.651, 14.887], [0.0, -3.728, 14.99], [3.23, -3.669, 14.984], [4.771, -6.428, 14.946], [-1.589, -6.506, 14.946], [1.575, -6.506, 14.838], [6.396, -1.844, 13.283], [-0.01, -1.85, 13.341], [3.191, -1.837, 13.343], [4.801, -4.602, 13.334], [-1.592, -4.62, 13.332], [1.606, -4.62, 13.354], [3.195, -7.374, 13.299], [-3.201, -7.378, 13.331], [-0.002, -7.387, 13.296], [9.593, -0.008, 12.165], [3.184, -0.004, 12.163], [6.393, 0.003, 12.123], [8.0, -2.777, 12.155], [1.596, -2.77, 12.19], [4.78, -2.769, 12.158], [6.391, -5.534, 12.18], [0.006, -5.527, 12.167], [3.196, -5.523, 12.167], [7.998, -0.927, 11.051], [1.594, -0.931, 11.072], [4.782, -0.926, 11.051], [6.393, -3.696, 11.063], [0.01, -3.692, 11.074], [3.188, -3.685, 11.074], [4.796, -6.453, 11.07], [-1.601, -6.456, 11.068], [1.6, -6.445, 11.055], [6.391, -1.845, 9.363], [0.0, -1.845, 9.363], [3.196, -1.845, 9.363], [4.793, -4.612, 9.363], [-1.598, -4.612, 9.363], [1.598, -4.612, 9.363], [3.196, -7.38, 9.363], [-3.195, -7.38, 9.363], [0.0, -7.38, 9.363], [7.989, -0.922, 7.686], [1.598, -0.922, 7.686], [4.793, -0.922, 7.686], [6.391, -3.69, 7.686], [0.0, -3.69, 7.686], [3.196, -3.69, 7.686], [4.793, -6.457, 7.686], [-1.598, -6.457, 7.686], [1.598, -6.457, 7.686], [4.793, -8.302, 6.503], [-1.598, -8.302, 6.503], [1.598, -8.302, 6.503], [7.989, -2.767, 6.503], [1.598, -2.767, 6.503], [4.793, -2.767, 6.503], [6.391, -5.534, 6.503], [0.0, -5.534, 6.503], [3.195, -5.534, 6.503], [6.39, -1.844, 5.5], [-0.0, -1.844, 5.5], [3.195, -1.844, 5.5], [4.793, -4.612, 5.5], [-1.598, -4.612, 5.5], [1.597, -4.612, 5.5], [3.195, -7.379, 5.5], [-3.196, -7.379, 5.5], [-0.0, -7.379, 5.5], [5.57, -8.202, 17.092], [2.989, -8.848, 17.107], [4.824, -10.754, 17.082], [-1.428, -7.501, 17.129], [0.389, -9.42, 17.106], [2.216, -11.386, 17.119], [-5.475, -13.284, 17.051], [-2.189, -10.071, 17.065], [-0.347, -11.981, 17.094], [1.505, -13.927, 17.114], [-2.885, -12.634, 17.05], [3.762, -6.273, 17.125], [1.192, -6.883, 17.11], [4.098, -7.751, 19.178], [1.517, -8.386, 19.185], [3.363, -10.306, 19.172], [6.673, -7.107, 19.164], [-1.068, -9.029, 19.172], [0.777, -10.94, 19.178], [2.625, -12.865, 19.158], [-3.642, -9.664, 19.146], [-1.804, -11.583, 19.141], [0.046, -13.492, 19.162], [-4.386, -12.219, 19.137], [-2.541, -14.127, 19.166], [-0.326, -6.466, 19.17], [5.574, -8.173, 21.3], [2.993, -8.812, 21.3], [4.837, -10.727, 21.3], [-1.431, -7.534, 21.3], [0.412, -9.45, 21.3], [2.256, -11.366, 21.3], [-5.487, -13.282, 21.3], [-2.169, -10.089, 21.3], [-0.325, -12.005, 21.3], [1.518, -13.92, 21.3], [-2.906, -12.643, 21.3], [3.731, -6.257, 21.3], [1.15, -6.896, 21.3], [4.099, -7.747, 23.428], [1.518, -8.386, 23.428], [3.362, -10.302, 23.428], [6.68, -7.109, 23.428], [-1.063, -9.024, 23.428], [0.781, -10.94, 23.428], [2.624, -12.856, 23.428], [-3.644, -9.663, 23.428], [-1.8, -11.579, 23.428], [0.044, -13.495, 23.428], [-4.381, -12.218, 23.428], [-2.537, -14.133, 23.428], [-0.325, -6.47, 23.428]]}, "run_times": ["search of a film's placings with PET-MAD (124 atoms): 49 s on 16 vCPUs (AMD EPYC).", "r²SCAN+rVV10 relaxation of a slab, 5 runs (52 to 124 atoms): 48 to 465 s each on 16 vCPUs (AMD EPYC, Intel Xeon)."]}